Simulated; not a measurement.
{"formula": "IrAs3", "space_group": "Im-3", "property": "relaxed structure and ground state", "method": {"name": "LDA", "program": "dft", "in_general": "The crystal is relaxed with density functional theory in a plane-wave PAW code, using LDA, the local density approximation, with spin. DFT starts from a learned potential's guess (PET-MAD or PET-OMat) where that lies near the starting structure, and from the starting structure too where the guess goes far. A few collinear magnetic orders are tried wherever a moment survives, and the relaxation keeps the starting symmetry unless such an order lowers it. All this is at 0 K, for perfectly ordered crystals, without zero-point energy, spin–orbit coupling, a Hubbard U or long-range dispersion forces.", "caveats": ["Its PAW files were made for PBE, and in tests two programs' LDA formation energies typically differed by 0.01 eV per atom, and by 0.02 in oxides."]}, "structure": {"cell": {"a": 8.433}, "sites": [["Ir", "8c", 0.25, 0.25, 0.25], ["As", "24g", 0, 0.1459, 0.3479]], "relaxed_in": "LDA", "starting_structure": "a measured one from the Crystallography Open Database", "before_relaxation": {"space_group": "Im-3", "cell": {"a": 8.467}, "sites": [["Ir", "8c", 0.25, 0.25, 0.25], ["As", "24g", 0, 0.1454, 0.3477]]}}, "values": {"volume_Å3_per_atom": 18.74, "density_g_per_cm3": 9.24, "formation_energy_eV_per_atom": -0.441, "band_gap_eV": 0.18, "least_direct_gap_eV": 0.18, "magnetic_order": "none"}, "measured": ["Measured at an unlisted temperature: a = 8.467 Å (Acta Chemica Scandinavica A 28, 99, 1974; COD 9016517). The relaxed volume is 1.2% smaller. In the measured cell, the relaxed fractional coordinates put every atom within 0.01 Å of its measured place."], "notes_on_the_results": {"notes": ["Relaxed IrAs₃: space group Im-3, 16 atoms in the primitive cell, 18.74 Å³ per atom, 9.24 g/cm³", "Neighbours: Ir has 6 As at 2.43 Å [IrAs₆ octahedron, angles 84 to 96°]. As has 2 Ir at 2.43 Å and 2 As at 2.46 and 2.57 Å.", "Formation energy: −0.441 eV per atom, from fcc Ir (space group Fm-3m) and grey As (space group R-3m).", "Magnetism: no moments survive from a start with parallel spins.", "Band gap (LDA): 0.18 eV, direct, at Γ."]}, "run_times": {"this_calculation": ["LDA single point, 5 runs (16 atoms): from 10 s (4×4×4 k-mesh, light settings) to 23 s (32 k-points, spin-polarised) on 4 vCPUs (Intel Xeon), summing to 84 s.", "LDA relaxation (16 atoms, 4×4×4 k-mesh, 5 steps): 9 s on 4 vCPUs (AMD EPYC).", "LDA single point with band energies, 3 runs (16 atoms, 5×5×5 k-mesh): from 12 s (bands at 2 k-points) to 31 s (bands at 35 k-points) on 4 vCPUs (Intel Xeon), summing to 57 s.", "Together these used 10 vCPU-minutes."]}}